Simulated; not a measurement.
{"material": "amorphous SiO₂/largely crystalline HfO₂ with an oxide layer of 75% Ba and 25% Pb", "family": "dipole layers between amorphous silica and largely crystalline hafnia", "design": {"dopant": "Pb", "codopant": "Ba", "share": 75}, "added_cations_1e14_per_cm2": {"Ba": 5.44, "Pb": 1.81}, "method": "Learned potentials made this structure. NEP89 quenched the two films, and PET-MAD relaxed them, and then, with every mass set to 25 u, melted the middle of the stack at 5000 K, held it at 3200 K for 4.5 ps, cooled it to 1400 K in 9 ps and then to 100 K, and relaxed it. r²SCAN at 500 eV (PAW, Γ point, dipole correction) then relaxed it for up to 12 steps, towards 0.12 eV/Å. Atoms tagged 0 stayed where the potentials put them, and those tagged 2 moved as one body. The undoped stacks' and crystalline oxides' values were calculated beforehand in the DFT code, with the same PAW files. A threshold shift is the vacuum step of a blank, which is the same stack with a layer of HfO₂, less this stack's.", "check_against_measurements": "This method missed its check: for six elements, differences between mean shifts were 0.32 V off, where 0.25 was allowed and predicting no change gives 0.44. That supports a large change's direction, and not its size. The other quantities are unchecked. No measured shift was compared for Ba. No measured shift was compared for Pb.", "limits": "There is no silicon channel, gate metal or fixed charge, and the layer was put at the interface by hand. The potentials have no explicit long-range electrostatics. PET-MAD's energies favour large dipoles more than r²SCAN's do, so it probably exaggerates differences between layers. The slab's free faces can set its gap. The melt's height is fixed by an assumed volume for each oxide, which the added thickness mostly repeats.", "note": "This is one small glass. Its step scatters from glass to glass by 0.6 to 1.2 V, depending on the layer, so only the mean of many is a prediction. A state's shares are as the DFT code divides it among the atoms, and another division would give other shares.", "zero_of_the_shifts": "The blank only adds HfO₂ to HfO₂, which should shift nothing, yet its vacuum step lies 0.26 ± 0.05 V from that of the stack with no layer, for an unknown cause. So the zero of these shifts is unsure by about that much, and those from the blank were mostly more negative than the measured ones.", "threshold_shift_of_all_cells_V": {"mean": -1.368, "standard_error": 0.085, "cells": 128, "mean_from_the_stack_with_no_layer": -1.103}, "r2SCAN": {"vacuum_step_hafnia_less_silica_eV": 2.91, "slab_gap_eV": 1.255, "highest_filled_state_shares": {"O": 0.95, "Si": 0.0, "Hf": 0.04, "Ba": 0.0, "Pb": 0.0}, "lowest_empty_state_shares": {"O": 0.47, "Si": 0.07, "Hf": 0.0, "Ba": 0.01, "Pb": 0.45}, "threshold_shift_V": -4.815, "largest_force_left_eV_per_angstrom": 0.132, "dopants": {"Ba": {"effective_coordination_number": 4.06, "oxygen_bond_angstrom": 2.522, "share_of_its_oxygens_on_Si": 0.06, "share_of_its_oxygens_on_Hf": 0.89}, "Pb": {"effective_coordination_number": 2.83, "oxygen_bond_angstrom": 2.241, "share_of_its_oxygens_on_Si": 0.5, "share_of_its_oxygens_on_Hf": 0.5}}, "Si_O_Si_bridges": 45, "oxygens_on_one_Si": 5, "O_O_bonds": 0}, "structure_from_the_learned_potentials": {"cell_angstrom": [10.5, 10.5, 30.0], "elements": "O O O O O Si O Si O O O O Si O Si O Si O Si O O O O Si O Si Si Si O Si O O O Si O Si Si O Si Si O O Si O O Si O Si O O O O O O O Si Si O O O O Si O O O O O O Si O O Si O Hf O O O O Hf Hf O O Hf O O Hf O O Hf O Hf O O O O O Hf O Hf O O O O O O O Hf O O O Hf Hf Hf O O Hf O Hf Hf O O O Hf Hf Hf O O O O O O Hf Hf Hf O O Hf O O O O O O Hf Ba Pb Pb O O Ba O Ba O O O Ba O Ba Ba O", "tags": "0001011101010110011000000001011011100000001011011100110001011111101111011222212112112211212122221211222212212112211212122211112221121112111112121111111111111111", "positions_angstrom": [[1.98, 3.914, 8.033], [7.871, 2.614, 8.151], [5.545, 5.747, 6.655], [4.666, 7.987, 10.14], [4.013, 0.08, 6.075], [0.97, 1.634, 12.25], [3.35, 5.264, 10.352], [0.597, 4.754, 11.816], [9.98, 6.447, 5.274], [1.086, 3.246, 12.117], [4.756, 4.007, 8.423], [7.306, 0.621, 12.23], [0.583, 4.335, 8.763], [6.89, 9.371, 10.256], [4.114, 8.925, 11.325], [0.914, 9.46, 9.013], [7.845, 2.907, 6.536], [8.884, 4.757, 15.072], [2.887, 1.016, 9.884], [8.814, 4.104, 6.015], [8.344, 1.584, 5.701], [6.611, 7.559, 8.332], [1.002, 4.284, 5.62], [5.262, 9.753, 6.691], [1.362, 9.98, 6.499], [8.335, 0.04, 6.223], [10.143, 5.045, 6.114], [0.139, 10.228, 10.256], [5.351, 8.254, 6.068], [6.019, 5.316, 11.85], [9.377, 0.657, 9.79], [2.798, 0.661, 8.327], [7.016, 5.038, 13.086], [6.886, 9.57, 11.935], [1.963, 1.011, 13.27], [9.176, 7.733, 5.912], [5.084, 4.227, 6.853], [10.095, 8.07, 7.209], [2.203, 3.553, 6.445], [0.196, 9.522, 7.564], [6.27, 3.27, 6.285], [4.989, 9.603, 8.278], [8.395, 1.81, 12.18], [9.394, 0.018, 7.478], [8.297, 2.663, 10.779], [4.276, 3.931, 9.956], [2.123, 1.965, 6.14], [3.217, 6.189, 11.708], [10.452, 9.23, 11.43], [6.676, 6.308, 10.822], [6.756, 10.362, 6.562], [8.835, 9.25, 5.294], [3.01, 7.838, 11.893], [7.873, 8.503, 12.559], [10.26, 2.956, 8.936], [2.582, 0.539, 6.728], [6.294, 7.138, 6.785], [3.516, 10.314, 10.752], [7.734, 7.048, 6.104], [5.29, 9.349, 12.355], [8.246, 2.848, 13.39], [8.464, 4.472, 13.601], [4.564, 5.838, 12.555], [1.813, 5.689, 12.438], [3.481, 2.488, 10.194], [10.331, 5.324, 7.716], [5.459, 3.945, 11.08], [0.596, 5.046, 10.221], [8.908, 2.181, 9.348], [9.917, 1.233, 12.398], [3.7, 4.014, 6.037], [5.846, 8.627, 9.249], [7.064, 10.343, 19.01], [1.812, 7.346, 23.199], [5.31, 0.663, 24.726], [0.062, 0.976, 22.9], [5.309, 3.47, 24.664], [3.457, 10.25, 18.912], [8.813, 2.096, 23.194], [5.372, 1.042, 19.351], [3.51, 2.322, 19.307], [1.81, 0.663, 24.722], [3.539, 3.813, 20.628], [0.109, 10.325, 18.989], [5.313, 8.723, 24.673], [5.313, 7.347, 23.203], [4.864, 3.553, 15.765], [0.102, 2.349, 19.158], [3.563, 10.012, 24.298], [1.83, 10.111, 20.835], [0.064, 10.014, 24.296], [10.104, 4.936, 18.742], [3.561, 0.978, 22.906], [8.812, 5.911, 24.724], [5.307, 5.91, 24.726], [7.066, 8.755, 22.721], [1.771, 1.065, 19.432], [0.062, 6.23, 22.904], [8.811, 1.078, 19.32], [5.301, 4.899, 20.901], [1.81, 5.91, 24.72], [3.561, 6.23, 22.904], [1.808, 3.47, 24.659], [7.061, 6.231, 22.911], [7.085, 5.049, 18.962], [3.555, 3.5, 22.709], [0.059, 4.759, 24.289], [5.248, 10.022, 20.762], [0.061, 8.75, 22.718], [1.846, 4.816, 20.38], [0.084, 3.81, 20.541], [3.558, 4.76, 24.29], [5.31, 2.096, 23.197], [8.794, 2.358, 21.037], [5.063, 1.545, 17.42], [7.063, 10.013, 24.302], [5.374, 2.331, 21.053], [1.81, 2.095, 23.19], [7.056, 8.985, 20.569], [1.815, 8.721, 24.668], [8.81, 3.472, 24.663], [0.057, 3.501, 22.706], [3.669, 3.14, 17.324], [5.396, 6.291, 19.426], [0.093, 8.899, 20.554], [8.831, 10.057, 20.775], [7.06, 3.504, 22.711], [7.062, 0.981, 22.913], [8.813, 8.722, 24.676], [1.234, 8.929, 16.103], [1.77, 2.358, 21.102], [7.06, 4.761, 24.295], [7.069, 3.708, 20.63], [3.512, 8.839, 20.527], [8.796, 7.557, 21.104], [8.816, 0.664, 24.724], [8.747, 6.264, 19.49], [2.272, 4.167, 16.264], [4.109, 4.735, 18.608], [7.074, 7.561, 19.057], [7.073, 2.356, 19.143], [3.57, 8.754, 22.716], [1.791, 7.638, 21.012], [8.813, 7.349, 23.204], [1.805, 6.332, 18.12], [8.677, 7.27, 10.882], [3.205, 10.162, 16.667], [9.642, 5.04, 12.472], [1.314, 1.023, 10.619], [3.362, 3.585, 14.042], [2.148, 1.559, 17.253], [9.37, 9.218, 16.982], [5.347, 7.532, 21.081], [8.807, 4.887, 20.967], [10.146, 7.687, 18.913], [7.09, 3.148, 16.704], [3.884, 7.553, 18.956], [1.222, 8.961, 13.737], [0.029, 3.153, 16.704], [8.866, 1.206, 17.278]]}, "structure_after_r2SCAN": {"cell_angstrom": [10.5, 10.5, 30.0], "elements": "O O O O O Si O Si O O O O Si O Si O Si O Si O O O O Si O Si Si Si O Si O O O Si O Si Si O Si Si O O Si O O Si O Si O O O O O O O Si Si O O O O Si O O O O O O Si O O Si O Hf O O O O Hf Hf O O Hf O O Hf O O Hf O Hf O O O O O Hf O Hf O O O O O O O Hf O O O Hf Hf Hf O O Hf O Hf Hf O O O Hf Hf Hf O O O O O O Hf Hf Hf O O Hf O O O O O O Hf Ba Pb Pb O O Ba O Ba O O O Ba O Ba Ba O", "tags": "0001011101010110011000000001011011100000001011011100110001011111101111011222212112112211212122221211222212212112211212122211112221121112111112121111111111111111", "positions_angstrom": [[1.98, 3.914, 8.033], [7.871, 2.614, 8.151], [5.545, 5.747, 6.655], [4.629, 7.959, 10.097], [4.013, 0.08, 6.075], [0.95, 1.637, 12.268], [3.338, 5.204, 10.368], [0.559, 4.728, 11.817], [9.98, 6.447, 5.274], [1.072, 3.219, 11.982], [4.756, 4.007, 8.423], [7.269, 0.584, 12.193], [0.583, 4.335, 8.763], [6.864, 9.348, 10.266], [4.066, 8.86, 11.312], [0.914, 9.46, 9.013], [7.845, 2.907, 6.536], [8.841, 4.516, 15.161], [2.88, 0.986, 9.903], [8.814, 4.104, 6.015], [8.344, 1.584, 5.701], [6.611, 7.559, 8.332], [1.002, 4.284, 5.62], [5.262, 9.753, 6.691], [1.362, 9.98, 6.499], [8.335, 0.04, 6.223], [10.143, 5.045, 6.114], [0.136, 10.202, 10.283], [5.351, 8.254, 6.068], [6.019, 5.305, 11.889], [9.401, 0.646, 9.767], [2.798, 0.661, 8.327], [7.021, 5.02, 13.121], [6.832, 9.54, 11.942], [1.954, 1.137, 13.33], [9.176, 7.733, 5.912], [5.084, 4.227, 6.853], [10.095, 8.07, 7.209], [2.203, 3.553, 6.445], [0.196, 9.522, 7.564], [6.27, 3.27, 6.285], [4.989, 9.603, 8.278], [8.363, 1.763, 12.163], [9.394, 0.018, 7.478], [8.271, 2.626, 10.762], [4.294, 3.904, 9.976], [2.123, 1.965, 6.14], [3.192, 6.119, 11.739], [10.428, 9.188, 11.433], [6.661, 6.338, 10.887], [6.756, 10.362, 6.562], [8.835, 9.25, 5.294], [2.985, 7.762, 11.858], [7.796, 8.496, 12.625], [10.26, 2.956, 8.936], [2.582, 0.539, 6.728], [6.294, 7.138, 6.785], [3.5, 10.259, 10.724], [7.734, 7.048, 6.104], [5.242, 9.297, 12.331], [8.136, 2.773, 13.362], [8.424, 4.361, 13.68], [4.545, 5.781, 12.576], [1.776, 5.644, 12.433], [3.515, 2.447, 10.176], [10.331, 5.324, 7.716], [5.503, 3.944, 11.055], [0.551, 5.06, 10.21], [8.916, 2.166, 9.355], [9.898, 1.219, 12.371], [3.7, 4.014, 6.037], [5.834, 8.607, 9.264], [7.064, 9.824, 19.16], [1.816, 6.805, 23.339], [5.314, 0.122, 24.867], [0.066, 0.436, 23.04], [5.313, 2.929, 24.805], [3.521, 9.763, 19.066], [8.817, 1.555, 23.334], [5.384, 0.512, 19.574], [3.535, 1.826, 19.397], [1.814, 0.123, 24.862], [3.545, 3.274, 20.793], [0.111, 9.813, 19.107], [5.318, 8.182, 24.813], [5.317, 6.806, 23.343], [4.815, 2.976, 15.833], [0.13, 1.831, 19.277], [3.567, 9.471, 24.438], [1.85, 9.592, 20.942], [0.068, 9.473, 24.436], [10.094, 4.391, 18.876], [3.566, 0.437, 23.047], [8.816, 5.37, 24.864], [5.311, 5.369, 24.866], [7.07, 8.214, 22.862], [1.773, 0.543, 19.569], [0.066, 5.689, 23.045], [8.821, 0.566, 19.467], [5.297, 4.373, 21.013], [1.814, 5.369, 24.86], [3.566, 5.69, 23.044], [1.812, 2.93, 24.799], [7.065, 5.69, 23.051], [7.098, 4.523, 19.086], [3.559, 2.959, 22.849], [0.063, 4.218, 24.429], [5.267, 9.516, 20.933], [0.066, 8.21, 22.858], [1.864, 4.274, 20.477], [0.092, 3.282, 20.691], [3.562, 4.219, 24.431], [5.315, 1.555, 23.338], [8.804, 1.838, 21.141], [5.062, 0.939, 17.509], [7.067, 9.472, 24.443], [5.36, 1.809, 21.198], [1.815, 1.554, 23.331], [7.076, 8.45, 20.73], [1.819, 8.18, 24.808], [8.815, 2.931, 24.803], [0.061, 2.96, 22.846], [3.65, 2.682, 17.444], [5.406, 5.784, 19.553], [0.098, 8.38, 20.698], [8.842, 9.545, 20.9], [7.064, 2.964, 22.852], [7.066, 0.44, 23.053], [8.818, 8.182, 24.816], [0.59, 8.11, 15.821], [1.791, 1.825, 21.218], [7.064, 4.22, 24.436], [7.074, 3.199, 20.787], [3.524, 8.293, 20.691], [8.789, 7.041, 21.235], [8.821, 0.123, 24.864], [8.754, 5.737, 19.638], [2.271, 3.761, 16.442], [4.167, 4.238, 18.662], [7.088, 7.046, 19.182], [7.036, 1.843, 19.286], [3.575, 8.213, 22.857], [1.807, 7.114, 21.114], [8.817, 6.809, 23.344], [1.774, 5.866, 18.313], [8.727, 7.21, 11.136], [3.599, 9.886, 16.9], [9.625, 4.945, 12.535], [1.32, 0.978, 10.639], [3.282, 3.547, 14.248], [2.194, 1.066, 17.33], [9.12, 8.647, 17.174], [5.355, 7.012, 21.205], [8.811, 4.366, 21.112], [10.133, 7.174, 19.065], [7.072, 2.713, 16.931], [3.914, 7.061, 19.077], [1.307, 8.948, 13.976], [0.026, 2.632, 16.875], [8.816, 0.786, 17.407]]}, "run_times": ["melt and quench of 2 cells with the learned potential PET-MAD, 64 runs (160 atoms): 2,989 to 5,808 s each on 4 vCPUs (AMD EPYC, Intel Xeon).", "r²SCAN relaxation, 128 runs (160 atoms): 133 to 1,210 s each on 16 vCPUs (AMD EPYC, Intel Xeon).", "HSE06 single point, 4 runs (160 atoms): 426 to 1,100 s each on 16 vCPUs (AMD EPYC, Intel Xeon)."]}